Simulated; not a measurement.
{"formula": "Fe2MnAl", "space_group": "I4mm", "property": "vacancy", "of": {"defect": "Mn vacancy", "charge": 0}, "method": {"name": "r²SCAN supercell, relaxed in a fixed cell", "program": "dft", "known_error": "In 25 pure metals the vacancy's energy was 0.3 eV from the measured one on average and up to 1.1 eV off; no alloy or metallic compound was checked, and of magnetic compounds only two oxides, whose O vacancies were 0.3 and 0.9 eV too high."}, "notes": ["It is in an antiferromagnetic supercell of 64 atoms that repeats every 10.2 Å.", "In the compound the chemical potential of Mn is at most its element's, and wherever it is lower, the vacancy costs less by as much.", "The remaining notes are on the crystal's structure and ground state.", "r²SCAN puts the magnetic metals Cr, Fe and Co too low in energy beside many of their compounds, so one that has been made can seem unstable, most of all where that element is among its competing phases.", "A non-collinear magnetic order, of which none was calculated, may be lower.", "r²SCAN can give a metal moments that are too large, or that the real one lacks, and can choose the wrong order."], "caution": "The crystal's structure or ground state is in some doubt; see the notes after the results.", "structure": {"cell": {"a": 3.622, "c": 7.718}, "sites": [["Fe", "4b", 0, 0.5, 0], ["Mn", "2a", 0, 0, 0.2472], ["Al", "2a", 0, 0, 0.7485]], "relaxed_in": "r²SCAN", "starting_structure": "a calculated one from the Materials Project"}, "values": {"formation_energy_with_its_atom_put_in_its_element_eV": 1.38, "the_same_with_no_atom_moved_eV": 1.57, "element_as": "antiferromagnetic δ-Mn (space group Im-3m, lower in r²SCAN than its usual form)", "change_of_net_moment_muB": 3.4}, "ground_state": {"method": "r²SCAN", "program": "dft", "energy_above_hull_meV_per_atom": 85, "magnetic_order": "antiferromagnetic"}, "notes_on_the_results": {"notes": ["Relaxing moves the nearest atoms: 4 Al by 0.15 Å inwards on average; 8 Fe by 0.01 Å outwards on average.", "A learned potential (PET-OMat) gave DFT its first guess, and found no other low minimum by pushing the atoms around this vacancy.", "The remaining notes are on the crystal's structure and ground state.", "The crystal's structure is within 0.1 Å of space group I4/mmm.", "The crystal's relaxation began in space group Fm-3m with 4 atoms in the primitive cell, and didn't keep that symmetry.", "Another structure of this formula, one from the Materials Project in space group F-43m, lies 71 meV per atom below the crystal."]}, "run_times": {"this_property": ["The learned potential PET-OMat, relaxations of a supercell with a vacancy (63 atoms, 1 defect position): 30 s on 16 vCPUs (AMD EPYC).", "r²SCAN relaxation in a fixed cell, 2 runs (3×3×3 k-mesh, spin-polarised, 5 steps): 70 s (63 atoms) and 80 s (64 atoms) on 16 vCPUs (AMD EPYC).", "r²SCAN single point, 3 runs (spin-polarised): from 12 s (8 atoms, 1,600 k-points) to 4.0 min (63 atoms, 200 k-points) on 16 vCPUs (AMD EPYC), summing to 5.1 min.", "r²SCAN single point (8 atoms, 216 k-points, spin-polarised): 7 s on 4 vCPUs (AMD EPYC).", "Together these used 2.2 vCPU-hours.", "Its runs, timed or not, include those on the perfect crystal, but not any shared ones behind its element's energy."]}}